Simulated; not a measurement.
{"formula": "CrTe2", "space_group": "P-3m1", "property": "sound speeds, the Debye temperature, and rough estimates of the thermal conductivity", "method": {"name": "Christoffel's equation for sound, starting from the crystal as relaxed in LAK", "program": "VASP 6.6.1", "run_in": "LAK", "by_quantity": ["Debye temperature, longitudinal speed of sound, transverse speed of sound: LAK, from the elastic constants"], "in_general": "The elastic constants, from strained cells in the ground state's own method, give the speeds and the Debye temperature. Cahill's model gives the conductivity of a glass, and Slack's formula a rough one for the crystal, with no scattering calculated and the anharmonicity guessed from Poisson's ratio. In our test on 51 measured crystals, with r²SCAN's elastic constants, Slack's was typically off by a factor of 2.6, either way. The ground state's own program gives the stresses. Our own scripts fit the elastic constants to them, and apply the published formulas.", "caveats": ["LAK has no long-range dispersion forces, so any speed that rests on contacts between neutral layers, chains or molecules is unsure.", "The ground state's runs didn't search the filling of the open d or f shell, so a state of lower energy, perhaps with a gap, may have been missed."]}, "notes": ["LAK has no long-range dispersion forces, so any speed that rests on contacts between neutral layers, chains or molecules is unsure."], "values": {"longitudinal_sound_speed_of_a_polycrystal_in_km/s": 2.52, "shear_sound_speed_of_a_polycrystal_in_km/s": 1.17, "Debye_mean_of_the_sound_speeds_in_km/s": 1.25, "highest_sound_speed_in_any_direction_in_km/s": 2.94, "lowest_sound_speed_in_any_direction_in_km/s": 0.81, "acoustic_impedance_of_a_polycrystal_in_MRayl": 14.7, "Debye_temperature_from_the_elastic_constants_in_K": 121, "least_lattice_thermal_conductivity_at_300_K_by_Cahill's_model_in_W/(m_K)": 0.28, "lattice_thermal_conductivity_at_300_K_by_Slack's_formula_in_W/(m_K)": null}, "structure": {"cell": {"a": 4.01, "c": 6.278}, "sites": [["Cr", "1a", 0, 0, 0], ["Te", "2d", "1/3", "2/3", 0.2392]], "relaxed_in": "LAK", "starting_structure": "a calculated one from the Materials Project"}, "notes_on_the_results": {"notes": ["Sound, from the elastic constants by VASP's LAK: in a polycrystal 2.52 km/s lengthwise and 1.17 in shear, from a bulk modulus of 26.5 GPa, a shear modulus of 8.0 GPa and a density of 5.83 g/cm³. Its acoustic impedance is 14.7 MRayl.", "The three waves' speeds in km/s are 2.91, 1.66 and 0.81 along a; 2.25, 0.89 and 0.89 along c. Over all directions they range from 0.81 to 2.94.", "Debye temperature: 121 K, from a mean speed of 1.25 km/s, which is over the single crystal's directions and weights the slowest waves most.", "Cahill's model gives 0.28 W/(m K) at 300 K for the conductivity that its lattice would have as a glass, which is roughly the least that it could have.", "In LAK it is a metal, whose electrons carry and scatter heat, so Slack's estimate is left out."]}, "run_times": {"this_calculation": ["The learned potential PET-OMat, finite-difference Hessian to precondition DFT's relaxation, 5 runs (6 atoms): 9 to 11 s each on 4 vCPUs (AMD EPYC), summing to 48 s.", "VASP, LAK relaxation in a fixed cell for the elastic constants, 5 runs (6 atoms, 1,734 k-points, spin-polarised): from 12 min (2 steps) to 48 min (4 steps) on 32 vCPUs (AMD EPYC), summing to 2.8 h.", "Together these used 89 vCPU-hours."]}}